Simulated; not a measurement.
{"formula": "Mn3Ir", "space_group": "Pm-3m", "property": "relaxed structure and ground state", "method": {"name": "r²SCAN0", "program": "dft", "in_general": "The crystal is relaxed with density functional theory in a plane-wave PAW code, using r²SCAN0, a hybrid of r²SCAN with a quarter of exact exchange, with spin. DFT starts from a learned potential's guess (PET-MAD or PET-OMat) where that lies near the starting structure, and from the starting structure too where the guess goes far. A few collinear magnetic orders are tried wherever a moment survives, and the relaxation keeps the starting symmetry unless such an order lowers it. All this is at 0 K, for perfectly ordered crystals, without zero-point energy, spin–orbit coupling, a Hubbard U or long-range dispersion forces. Here r²SCAN relaxes each crystal first and searches its magnetic orders. r²SCAN0 then relaxes it again on a coarser k-mesh, and its energy is corrected to the usual mesh by the change that r²SCAN shows between the two. In HSE06, where we tested it, that leaves an error of about 2 meV per atom in an insulator, and up to 20 in a metal. Where both functionals give a crystal no moments and a gap of over 0.15 eV, and r²SCAN shows that the coarser mesh displaces its structure, that is corrected in the same way.", "caveats": ["In a magnetic alloy or element, r²SCAN0 has several states of the d orbitals, and one of lower symmetry may lie below this one. In our tests in HSE06 one did in four of eight such metals, by 0.04 to 0.21 eV per atom. Opposed spins can themselves lower the symmetry and reach such a state, so the difference between the two orders may be off by as much."]}, "notes": ["In a magnetic alloy or element, r²SCAN0 has several states of the d orbitals, and one of lower symmetry may lie below this one. In our tests in HSE06 one did in four of eight such metals, by 0.04 to 0.21 eV per atom. Opposed spins can themselves lower the symmetry and reach such a state, so the difference between the two orders may be off by as much.", "r²SCAN0 began from r²SCAN's result, and ran on a coarser k-mesh. Its energy is corrected to the usual mesh by the change that r²SCAN shows between the two, which in a metal leaves it uncertain by 5 to 20 meV per atom."], "values": {"volume_Å3_per_atom": 15.12, "density_g_per_cm3": 9.8, "formation_energy_eV_per_atom": -0.352, "band_gap_eV": 0.0, "magnetic_order": "ferrimagnetic", "net_spin_moment_μB_per_formula_unit": 4.18, "largest_atomic_spin_moment_μB": 4.41}, "structure": {"cell": {"a": 3.925}, "sites": [["Mn", "3c", 0, 0.5, 0.5], ["Ir", "1a", 0, 0, 0]], "relaxed_in": "r²SCAN0", "starting_structure": "a calculated one from the Alexandria database", "before_relaxation": {"space_group": "Pm-3m", "cell": {"a": 3.694}, "sites": [["Mn", "3c", 0, 0.5, 0.5], ["Ir", "1a", 0, 0, 0]]}}, "notes_on_the_results": {"notes": ["Relaxed Mn₃Ir: space group Pm-3m, 4 atoms in the primitive cell, 15.12 Å³ per atom, 9.80 g/cm³", "Neighbours: Mn has 8 Mn at 2.78 Å and 4 Ir at 2.78 Å [cuboctahedron]. Ir has 12 Mn at 2.78 Å [cuboctahedron]. The shortest Ir–Ir distance is 3.93 Å.", "Formation energy: −0.352 eV per atom, from antiferromagnetic δ-Mn (space group Im-3m, not its usual form) and fcc Ir (space group Fm-3m).", "Magnetism: ferrimagnetic, with a net moment of 4.18 μB per formula unit (μ₀M = 0.806 T). Spins are opposed in 2/3 of the Mn–Mn pairs at 2.78 Å and in none at 3.93 Å. The moments within atomic spheres, whose radii are about 0.4 of each atom's shortest bond and so grow with it, are Mn 4.27 and −4.41; Ir 0.11 μB. r²SCAN searched the magnetic orders from six collinear starts, and its best with opposed spins was then relaxed in r²SCAN0, as were parallel spins. In r²SCAN0 it lies 215 meV per Mn below them, give or take 27 on these k-meshes. In r²SCAN itself, the best order with opposed spins lies 399 meV per Mn below parallel spins.", "This order strains the crystal by up to 2.7%, which is averaged out in the structure above.", "r²SCAN had relaxed the crystal to 13.89 Å³ per atom.", "Band gap (r²SCAN0): none, so it is a metal."]}, "run_times": {"this_calculation": ["r²SCAN single point, 14 runs (spin-polarised): from 4 s (4 atoms, 9×9×9 k-mesh, light settings) to 29 s (8 atoms, 432 k-points, light settings) on 4 vCPUs, summing to 2.5 min.", "r²SCAN relaxation, 3 runs (4 atoms, 686 k-points, spin-polarised): from 4 s (2 steps) to 10 s (6 steps) on 4 vCPUs (AMD EPYC), summing to 21 s.", "r²SCAN relaxation, 4 runs (spin-polarised): from 5 s (8 atoms, 294 k-points, 6 steps) to 18 s (4 atoms, 3,718 k-points, 4 steps) on 16 vCPUs, summing to 36 s.", "r²SCAN single point (4 atoms, 9×9×9 k-mesh, spin-polarised, light settings): 4 s on 4 vCPUs (AMD EPYC).", "r²SCAN0 single point, 4 runs (4 atoms, 500 k-points, spin-polarised): 2.2 to 3.8 min each on 16 vCPUs (AMD EPYC), summing to 11 min.", "r²SCAN0 relaxation, 2 runs (4 atoms, 500 k-points, spin-polarised, 5 steps): 4.4 to 7.0 min each on 16 vCPUs.", "Together these used 6.4 vCPU-hours."]}}